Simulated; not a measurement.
{"formula": "MnC6O2N6H8", "space_group": "C2/m", "property": "electric field gradients and quadrupole couplings", "method": {"name": "r²SCAN+rVV10", "program": "dft", "known_error": "In our tests on 74 crystals, none a known magnet or with a U, 83 quadrupole couplings lay typically 10% from the measured ones, but small ones can be far off, and in four salts with nearly degenerate d orbitals Fe's Mössbauer splittings were mostly 1.6 to 3 times too large."}, "notes": ["The gradients are for atoms at rest. Vzz is the tensor's principal value of largest size. A coupling is the size of eQVzz/h, for the isotope's tabulated quadrupole moment Q (Stone, IAEA, INDC(NDS)-0833, 2021). A site's number counts its element's sites in the structure's order.", "The gradients are those of the magnetic state, whose order, uneven filling of the orbitals or slight distortion can give a site a gradient or an asymmetry that the structure's symmetry forbids. Where it makes a site's atoms differ, the largest is given. An NQR line leaves out the hyperfine field of that order, which would split it.", "Our tests had no ²H, and no ¹⁴N in a molecule. Where water or a CH₃, NH₃ or NH₄ group turns, a measured coupling is an average, and can be far smaller.", "The remaining notes are on the crystal's structure and ground state.", "Without a U, the gap in r²SCAN+rVV10 of a compound with moments on an open d shell can be several times too narrow.", "r²SCAN+rVV10 can choose the wrong magnetic order, or give one to a crystal that really has none."], "caution": "Some of these results are doubtful; see the notes after them.", "structure": {"cell": {"a": 12.052, "b": 7.484, "c": 6.427, "beta": 119.76}, "sites": [["Mn", "2a", 0, 0, 0], ["C", "4i", 0.2367, 0, 0.8848], ["C", "8j", 0.0835, 0.3486, 0.3563], ["O", "4i", 0.1918, 0, 0.0532], ["N", "4i", 0.377, 0, 0.5324], ["N", "8j", 0.0536, 0.2063, 0.2729], ["H", "4i", 0.1532, 0, 0.706], ["H", "4i", 0.2632, 0, 0.2182], ["H", "8j", 0.2064, 0.3801, 0.0928]], "relaxed_in": "r²SCAN+rVV10", "starting_structure": "a measured one from the Crystallography Open Database"}, "values": {"sites": {"Mn": {"Vzz_1e21_V_per_m2": 1.32, "asymmetry": 0.23, "Vzz_axis": "at 15° to its shortest bond (to O)", "isotope": "55Mn", "quadrupole_coupling_size_MHz": 10.5, "highest_NQR_line_MHz": 3.12}, "C1": {"Vzz_1e21_V_per_m2": 4.56, "asymmetry": 0.1}, "C2": {"Vzz_1e21_V_per_m2": -2.61, "asymmetry": 0.12}, "O": {"Vzz_1e21_V_per_m2": -17.3, "asymmetry": 0.79, "isotope": "17O", "quadrupole_coupling_size_MHz": 10.7, "highest_NQR_line_MHz": 2.92}, "N1": {"Vzz_1e21_V_per_m2": 8.09, "asymmetry": 0.53, "isotope": "14N", "quadrupole_coupling_size_MHz": 4.0, "highest_NQR_line_MHz": 3.53}, "N2": {"Vzz_1e21_V_per_m2": -3.22, "asymmetry": 0.88, "isotope": "14N", "quadrupole_coupling_size_MHz": 1.59, "highest_NQR_line_MHz": 1.54}, "H1": {"Vzz_1e21_V_per_m2": 2.72, "asymmetry": 0.09, "isotope": "2H", "quadrupole_coupling_size_MHz": 0.188, "highest_NQR_line_MHz": 0.145}, "H2": {"Vzz_1e21_V_per_m2": 3.4, "asymmetry": 0.16, "isotope": "2H", "quadrupole_coupling_size_MHz": 0.235, "highest_NQR_line_MHz": 0.185}, "H3": {"Vzz_1e21_V_per_m2": 2.66, "asymmetry": 0.09, "isotope": "2H", "quadrupole_coupling_size_MHz": 0.184, "highest_NQR_line_MHz": 0.142}}}, "ground_state": {"method": "r²SCAN+rVV10", "program": "dft", "energy_above_hull_meV_per_atom": 295, "magnetic_order": "antiferromagnetic"}, "notes_on_the_results": {"notes": ["By Löwdin's projections, Mn's d orbitals hold 5.20 electrons, and dxy + dx²−y² − (dxz + dyz)/2 − dz² is 0.00, with z along the axis of Vzz. These counts move charge from anions to cations, so they compare only between sites with like neighbours, and to about 0.03 electron. A positive imbalance makes Vzz more positive, but uneven p orbitals, which aren't counted, often outweigh it.", "Where the asymmetry is near 1, Vzz's sign and axis say little."]}, "run_times": {"this_property": ["r²SCAN+rVV10 single point with electric field gradients (46 atoms, 90 k-points, spin-polarised): 73 s on 16 vCPUs (AMD EPYC).", "r²SCAN+rVV10 single point (46 atoms, 90 k-points, spin-polarised): 81 s on 16 vCPUs (AMD EPYC).", "Together these used 41 vCPU-minutes."]}}